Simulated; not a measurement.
{"formula": "PtI2", "space_group": "P2_1/c", "property": "orbital make-up of the electronic states", "method": {"name": "r²SCAN+rVV10, with Löwdin's projections of the states", "program": "our DFT code", "known_error": "In our tests on 61 crystals, our DFT code and VASP agreed within 0.05 eV on a centre and 1 point on a share nine times in ten, but another choice of orbitals often changes a share by 10 to 60% of itself, and typically moves a centre by 0.1 eV, or by 0.3 for an early metal's d and 0.7 for a metal's p."}, "notes": ["Our DFT code projects the states on free atoms' orbitals, made orthogonal by Löwdin's method, and our own script averages over energy, so counts and shares are approximate.", "A shell's centre is the mean energy of the middle 80% of its filled states, over all its element's atoms, and its marks are the means around their 10% and 90% points. Its count includes its share of the bonds, so a formally empty shell has one too.", "Energies are from the valence-band top, and states are counted down to −12 eV, or −17 for I 5p. A shell may have gaps between its marks, so its centre is a mean and needn't be a level. Weight in a distant band can pull a mark far out, and the centre too.", "The shares of the highest filled and the lowest empty state are means over any states that are degenerate with them. Those within 0.3 eV can differ, since a flatter band nearby can outweigh that state.", "The rest of the states lies in shells that aren't named, such as most elements' outer s, or in no orbital, as between the atoms. Most metals' empty p shells aren't projected on, so their neighbours' counts and shares take in part of that weight.", "These states are calculated without spin–orbit coupling, which would split I 5p and Pt 5d.", "The remaining notes are on the crystal's structure and ground state.", "In our tests on compounds of Rh, Ir, Pd, Pt or Au with oxygen or a halogen, the gap in r²SCAN+rVV10 was typically 30 to 50% narrower than HSE06's, which may itself be too wide.", "With spin–orbit coupling a gap in r²SCAN+rVV10 is usually too narrow, so it needn't be nearer the real one than the gap without."], "caution": "The crystal's structure or ground state is in some doubt; see the notes after the results.", "structure": {"cell": {"a": 6.662, "b": 8.663, "c": 6.909, "beta": 103.15}, "sites": [["Pt", "4e", 0.2382, 0.1272, 0.4974], ["I", "4e", 0.0156, 0.5834, 0.7717], ["I", "4e", 0.4616, 0.1687, 0.2349]], "relaxed_in": "r²SCAN+rVV10", "starting_structure": "a calculated one from the Materials Project"}, "values": {"filled_shells": {"Pt 5d": {"electrons_per_atom": 8.9, "centre_eV": -2.22, "lower_mark_eV": -4.7, "upper_mark_eV": -0.5}, "I 5p": {"electrons_per_atom": 5.0, "centre_eV": -2.84, "lower_mark_eV": -5.2, "upper_mark_eV": -0.5}}, "shares_within_0.3_eV_of_the_valence_band_top_percent": {"I 5p": 58, "Pt 5d": 39, "the rest": 2}, "shares_within_0.3_eV_of_the_conduction_band_bottom_percent": {"I 5p": 50, "Pt 5d": 39, "the rest": 11}, "shares_of_the_highest_filled_state_percent": {"I 5p": 61, "Pt 5d": 36, "the rest": 3}, "shares_of_the_lowest_empty_state_percent": {"I 5p": 48, "Pt 5d": 40, "the rest": 11}}, "ground_state": {"method": "r²SCAN+rVV10", "program": "our DFT code", "energy_above_hull_meV_per_atom": 16, "magnetic_order": "none"}, "notes_on_the_results": {"notes": ["The remaining notes are on the crystal's structure and ground state.", "Only estimates put some other structures of this formula higher, so one may still be lower. They rest partly on a stored DFT result in VASP's r²SCAN, shifted by a fit to the scale of our DFT code's r²SCAN+rVV10, and partly on a structure that a learned potential relaxed, and DFT didn't."]}, "run_times": {"this_property": ["Our DFT code, r²SCAN+rVV10 single point with density of states (12 atoms, 48 k-points, 567-point k-mesh for the density of states): 47 s on 16 vCPUs (AMD EPYC)."]}}